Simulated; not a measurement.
{"formula": "Mg3Ag2Zn2P4", "space_group": "P-3m1", "property": "electric field gradients and quadrupole couplings", "method": {"name": "r²SCAN", "program": "dft", "known_error": "In our tests on 74 crystals, 83 quadrupole couplings of various elements lay typically 10% from the measured ones, and within 25% four times in five, though small ones can be far off."}, "notes": ["The gradients are for atoms at rest. Vzz is the tensor's principal value of largest size. A coupling is the size of eQVzz/h, for the isotope's tabulated quadrupole moment Q (Stone, IAEA, INDC(NDS)-0833, 2021). A site's number counts its element's sites in the structure's order."], "structure": {"cell": {"a": 4.122, "c": 13.463}, "sites": [["Mg", "1a", 0, 0, 0], ["Mg", "2c", 0, 0, 0.2637], ["Ag", "2d", "1/3", "2/3", 0.1483], ["Zn", "2d", "1/3", "2/3", 0.5661], ["P", "2d", "1/3", "2/3", 0.381], ["P", "2d", "1/3", "2/3", 0.8767]], "relaxed_in": "r²SCAN", "starting_structure": "a guess, made by putting other elements into a structure that a learned potential had relaxed, and scaling its cell"}, "values": {"sites": {"Mg1": {"Vzz_1e21_V_per_m2": 0.24, "asymmetry": 0.0, "isotope": "25Mg", "quadrupole_coupling_size_MHz": 1.16, "highest_NQR_line_MHz": 0.348}, "Mg2": {"Vzz_1e21_V_per_m2": 0.17, "asymmetry": 0.0, "isotope": "25Mg", "quadrupole_coupling_size_MHz": 0.82, "highest_NQR_line_MHz": 0.246}, "Ag": {"Vzz_1e21_V_per_m2": 17.8, "asymmetry": 0.0}, "Zn": {"Vzz_1e21_V_per_m2": -0.57, "asymmetry": 0.0, "Vzz_axis": "along c (towards a neighbouring P)", "isotope": "67Zn", "quadrupole_coupling_size_MHz": 1.68, "highest_NQR_line_MHz": 0.503}, "P1": {"Vzz_1e21_V_per_m2": -0.64, "asymmetry": 0.0}, "P2": {"Vzz_1e21_V_per_m2": -2.22, "asymmetry": 0.0}}}, "ground_state": {"method": "r²SCAN", "program": "dft", "energy_above_hull_meV_per_atom": 200, "magnetic_order": "none"}, "notes_on_the_results": {"notes": ["At Mg1, Mg2, Ag, P1 and P2, a coarser mesh of k-points may change the gradient by up to a quarter, or by 0.04 × 10²¹ V/m² where it is small."]}, "run_times": {"this_property": ["r²SCAN single point with electric field gradients (11 atoms, 1,215 k-points): 9 s on 16 vCPUs (AMD EPYC).", "r²SCAN single point with electric field gradients (11 atoms, 576 k-points): 24 s on 4 vCPUs (AMD EPYC).", "Together these used 4.0 vCPU-minutes."]}}